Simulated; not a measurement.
{"formula": "Sr5LaSe6", "space_group": "C2/m", "property": "optical response and colour of a metal", "method": {"name": "r²SCAN+rVV10", "program": "dft", "known_error": "In our tests on 21 metals, its reflectance near 633 nm missed the measured one by 4 percentage points in the median, but by 19 to 28 in copper, TiN and AuAl₂, and in an earlier test by 38 in VN."}, "notes": ["The spectrum is that of independent particles, without local fields or spin–orbit coupling. The free electrons' damping isn't calculated, but taken as 0.1 eV. The transitions between bands are smeared by 0.1 eV, and their lifetimes, which would smooth peaks and dips, are left out.", "A reflectance is a flat surface's at normal incidence, and the colour is that of its mirror reflection in daylight. They and ε are means over polarisations. The film is free-standing and has that mean ε, and the sunlight is AM1.5G. The sphere is far smaller than the wavelength, and a value for a range is a mean over photon energy.", "r²SCAN+rVV10 misplaces the f levels of La, so the transitions from or to them are unreliable.", "The lowest plasmon is taken as the first energy at which ε₁ rises through zero with an ε₂ under 2, or under 5 if that zero is sharp. The strongest peak of energy loss can lie far higher."], "values": {"unscreened_plasma_energy_of_free_electrons_eV": 2.6, "polarisation_of_plasmon_and_onset": "none, as they are those of the mean ε", "lowest_plasmon_eV": 1.13, "interband_onset_eV": null, "width_of_clear_window_above_plasmon_eV": 2.35, "reflectance_percent": {"450 nm": 16, "550 nm": 12, "633 nm": 10, "650 nm": 9}, "permittivity_at_633_nm": {"ε1": 3.7, "ε2": 0.29}, "interband_ε2": {"0.5 eV": 0.21, "0.75 eV": 0.08, "1 eV": 0.25, "1.25 eV": 0.61, "1.5 eV": 0.27, "2 eV": 0.21, "3 eV": 0.09, "5 eV": 5.4}, "colour_CIELAB": {"L*": 41, "a*": -1, "b*": -8, "C*": 8}, "sunlight_absorbed_by_an_opaque_piece_percent": 78, "daylight_through_a_10_nm_film_percent": 94, "width_of_hyperbolic_range_eV": 0.0, "absorption_of_a_small_sphere_in_water_um2_per_um3": {"400 to 700 nm": 0.86, "700 to 1350 nm": 8.3}, "mean_interband_ε2_from_800_to_2500_nm": 0.3}, "structure": {"cell": {"a": 7.595, "b": 13.148, "c": 7.592, "beta": 109.48}, "sites": [["Sr", "2a", 0, 0, 0], ["Sr", "4g", 0, 0.332, 0], ["Sr", "4h", 0, 0.1664, 0.5], ["La", "2d", 0, 0.5, 0.5], ["Se", "4i", 0.2543, 0, 0.7476], ["Se", "8j", 0.2466, 0.3357, 0.747]], "relaxed_in": "r²SCAN+rVV10", "starting_structure": "a calculated one from the Alexandria database"}, "ground_state": {"method": "r²SCAN+rVV10", "program": "dft", "energy_above_hull_meV_per_atom": 30, "magnetic_order": "none"}, "notes_on_the_results": {"notes": ["With the transitions between bands, the lowest plasmon lies at 1.13 eV, where the mean ε₁ rises through zero and ε₂, with the free electrons' part, is 1.1.", "Up to 8 eV, the mean ε₂ of the transitions between bands has local peaks of 0.67 at 1.2 eV and 7.0 at 5.8 eV. It is already over 1 at 0.3 eV, the lowest energy that is looked at, so no onset is given. But it falls under 1 higher up. Counting only energies below 5 eV, it stays there longest from 0.32 eV, and that stretch ends at 3.48 eV. It stays under 1 from the plasmon up to 3.48 eV, which is a clear window of 2.35 eV.", "Between 0.5 and 5 eV, a small sphere of it in water absorbs with its most prominent peak at 0.89 eV, where its cross-section for each volume is 90 μm² per μm³ and ε is −3.5 + 1.0i for the polarisation that absorbs most. The sphere's plasmon needs ε₁ near −3.5 and a small ε₂.", "From 7.54 eV to 7.92 eV, ε₁ is negative for one polarisation and positive for another. But to count as hyperbolic it has to be larger in size than ε₂ in both, and no such range is 0.05 eV wide. Within that stretch it comes nearest at 7.73 eV, where ε is −0.32 + 5.5i at 32° from a and 0.34 + 5.9i along b.", "The remaining notes are on the crystal's structure and ground state.", "The ground state's Fermi level lies about 0.6 eV above a gap of about 2.3 eV, with 1 electron between them for every 12 atoms."]}, "run_times": {"this_property": ["r²SCAN+rVV10 single point with independent-particle optics (12 atoms, 192 k-points, 96-point k-mesh for the optics, 214 bands, k·p interpolation between the k-points): 79 s on 16 vCPUs (AMD EPYC)."]}}